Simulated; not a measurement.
{"step": "N(CH3)2* + NH3* → HN(CH3)2* + NH2*", "face": "β-Mo₂N(001)", "about": "Part of a network of reactions for the thermal atomic layer deposition of Mo2N on itself. The slab was cut from the crystal at rev-vdW-DF2's lattice (a = 4.244, c = 7.987 Å), and is 10.3 Å thick, with its lowest 67% of atoms held and Mo and N outermost. In rev-vdW-DF2 it had the lowest surface energy of 12 endings with the film's own formula, of 8 low-index faces that aren't polar, each in its smallest cell. In rev-vdW-DF2's tests of this slab with Cl, CO and an adatom, a finer k-mesh than the energies' moved an energy of adsorption by up to 0.03 eV (1.3%), a wider cell (where the site was the same) by 0.01 eV (0.4%), and more held layers by 0.01 eV (0.6%), where the percentages are of those energies' mean size. In rev-vdW-DF2 3.5% of the bulk crystal's phonon modes are imaginary, down to 125i cm⁻¹, so it may distort, though this slab didn't. By that functional's static energies this ending would take up more N wherever the film is stable, so a lone fragment here binds to a face that would probably be partly covered. Vibrations are taken on a rigid slab, so by the reduced mass the stretch of a bond to one of its N, other than H's, can be a quarter or more too low. The film is taken to be this form of the crystal, though it may grow in another, or be amorphous.", "method": "Plane-wave PAW DFT in our DFT code. rev-vdW-DF2 made the structures and vibrations, from starts that learned potentials proposed, and r²SCAN+rVV10, optB88-vdW and RPBE are single points on those structures. optB88-vdW is close kin to rev-vdW-DF2, so their agreement shows little, and RPBE has no dispersion, so it binds large fragments too weakly. A star marks what is adsorbed. Each fragment is alone in its cell on a clean face, where a film that grows is crowded and rough. Energies are electronic, with no zero-point energy unless they say so. The slab is Mo72N36, with its lowest 72 atoms held, in a cell of 1.08 nm² by 27.5 Å, with a dipole correction. Its k-mesh is 2×2 shifted for structures and 3×3 shifted for energies, which are extrapolated from a Gaussian smearing of 0.2 eV. Each energy had a search for lower electronic states. rev-vdW-DF2's also tested for a magnet, and the other methods have spin only where it found one. Wavenumbers are with the slab held still, so by the reduced mass the stretch of a bond to one of its atoms is too low, by up to about half where that atom is much the lighter. Reactants and products are each at their lowest found, and apart, from runs that aren't among those timed here. Atoms count as bonded within 1.22 times the sum of their covalent radii plus 0.1 Å, and hollows of different stacking aren't told apart.", "search": "The learned potential PET-MAD began 18 scans and 40 guesses with the bonds half made, and refined the lowest, which it also tried at 24 other places. Another learned potential climbed from 32 copies of the lowest tops. DFT tried 4 of the lowest paths, and a lower one may exist. Moves between sites and conformers are taken to be faster than the step. One calculator jumped between all these structures, which is the likely cause of any warning on its trajectory's energy.", "known_errors": ["Against 15 barriers of small molecules on Ru, Rh, Ir and NiAl, derived from measurements (three are those of functionals that match molecular beams, one of them RPBE), the mean absolute error was 0.41 eV (46% of the mean size) in rev-vdW-DF2, 0.50 (55%) in r²SCAN+rVV10, 0.35 (39%) in optB88-vdW and 0.16 (18%) in RPBE. On average rev-vdW-DF2 put the 7 from the gas 0.56 eV (77%) too low, the 5 splittings on the surface 0.29 eV (31%) too low and the 3 recombinations 0.28 eV (22%) too high. In rev-vdW-DF2, 29 differences between them of over 0.2 eV (0.87 on average) were 58% off, and 86% had the right sign. So rev-vdW-DF2 missed our pass mark (0.2 eV and 25%, with differences under 50% off and 85% right in sign). RPBE met it. Trends between faces are barely tested. No measured case had a halogen, a precursor or a large ligand, or was on Mo or a silicide.", "A random 162 steps were searched again on PET-MAD alone, about three times as hard and from another seed. In rev-vdW-DF2 its top was over 0.1 eV lower (about 14% of a typical barrier) in 24, and that much higher in 11. Only 10 of the lower ones were converged saddles that lead to the products, and those were at most 0.5 eV lower.", "As a test of the program alone, VASP made r²SCAN+rVV10 single points on the same structures for 1099 steps of smaller fragments without spin. Its barriers differed from our DFT code's by a mean 0.004 eV (0.6% of their mean size), and by at most 0.03."], "outcome": "The top is a saddle that was converged on DFT's forces, with a negative curvature along its mode. DFT relaxations from its two sides gave the structures before and after it. Those could stop at 0.05 eV/Å, so either may be a shelf and no true minimum.", "top_above_the_reactants_eV": {"rev-vdW-DF2": 0.15, "r²SCAN+rVV10": 0.11, "optB88-vdW": 0.16, "RPBE": 0.07, "range": "0.09 eV, 73% of their mean size (0.05 eV without RPBE)"}, "reaction_energy_eV": {"rev-vdW-DF2": -0.19, "r²SCAN+rVV10": -0.19, "optB88-vdW": -0.2, "RPBE": -0.23, "range": "0.04 eV, 20% of their mean size (0.01 eV without RPBE)", "signs": "agree"}, "rates": {"about": "By transition-state theory, at kT/h over the highest in free energy of the top and the two sides, with no tunnelling, diffusion or count of equivalent paths. Where two fragments meet, a constant is per site, and is to be multiplied by both coverages. The adsorbate's atoms vibrate harmonically on a rigid slab, with imaginary modes and those under 50 cm⁻¹ raised to that, which understates the entropy of what is loosely bound.", "°C": [200, 300, 400], "forward": {"rev-vdW-DF2_zero_point_change_to_the_top_eV": -0.12, "rev-vdW-DF2_prefactor_over_the_top_at_300_°C_per_s": "7.7e+11", "log10_rate_constant_per_s": {"rev-vdW-DF2": [11.6, 11.7, 11.7], "r²SCAN+rVV10": [12.0, 12.0, 12.0], "optB88-vdW": [11.5, 11.6, 11.6], "RPBE": [12.4, 12.3, 12.3], "range": [0.9, 0.7, 0.7], "range_without_RPBE": [0.5, 0.4, 0.4]}}, "backward": {"rev-vdW-DF2_zero_point_change_to_the_top_eV": -0.17, "rev-vdW-DF2_prefactor_over_the_top_at_300_°C_per_s": "4.2e+12", "log10_rate_constant_per_s": {"rev-vdW-DF2": [10.8, 11.1, 11.4], "r²SCAN+rVV10": [11.1, 11.4, 11.6], "optB88-vdW": [10.6, 11.0, 11.3], "RPBE": [11.1, 11.4, 11.6], "range": [0.5, 0.4, 0.3], "range_without_RPBE": [0.5, 0.4, 0.3]}}}, "in_rev-vdW-DF2": {"apart": {"N(CH3)2*": "N to 2 Mo", "NH3*": "N to 1 Mo", "HN(CH3)2*": "N to 1 Mo", "NH2*": "N to 2 Mo"}, "along_the_path": {"before": {"eV_against_the_top_on_the_structures_mesh": -0.17, "parting_N10–H13_Å": 1.05, "forming_N5–H13_Å": 1.89, "bonded": "N to 1 Mo (×2)"}, "top": {"eV_against_the_top_on_the_structures_mesh": 0.0, "parting_N10–H13_Å": 1.3, "forming_N5–H13_Å": 1.3, "bonded": "N to 1 Mo (×2)"}, "after": {"eV_against_the_top_on_the_structures_mesh": -0.13, "parting_N10–H13_Å": 1.78, "forming_N5–H13_Å": 1.07, "bonded": "N to 1 Mo (×2)"}}, "at_the_top": {"bonds_to_the_slab_Å": {"N5–Mo(s)": [2.17], "N10–Mo(s)": [2.16]}, "own_bonds_Å": {"C1–N5": 1.46, "N5–C6": 1.47, "N5–H13": 1.3, "N10–H13": 1.3}, "bader_charge_e": -0.49, "bader_charges_e": {"C1": 0.32, "N5": -1.07, "C6": 0.31, "N10": -1.13}, "work_function_eV": {"clean": 4.15, "with_it": 3.58}, "d_band_centre_of_the_bonded_atoms_when_clean_eV": -0.3, "largest_move_of_a_slab_atom_Å": 0.09, "wavenumbers_cm-1": "1044i 65 113 124 183 212 246 257 276 296 423 467 483 576 696 764 909 1014 1058 1117 1119 1189 1368 1396 1407 1412 1425 1428 1440 1534 1641 2836 2865 2908 2925 2945 2948 3344 3429", "structure_Å": "C1 0.00 0.00 2.64; H2 -0.46 0.87 2.13; H3 -0.36 0.01 3.69; H4 1.09 0.14 2.64; N5 -0.40 -1.24 1.96; C6 0.05 -2.39 2.75; H7 -0.32 -2.33 3.79; H8 1.15 -2.47 2.77; H9 -0.35 -3.32 2.30; N10 -2.99 -1.35 1.86; H11 -3.32 -2.23 2.29; H12 -3.52 -0.59 2.30; H13 -1.70 -1.27 2.00; Mo(s) -0.15 -1.34 -0.19; Mo(s) -3.17 -1.36 -0.30"}}, "doubts": ["Some of these results are doubtful; see the notes after them."], "notes_on_the_results": {"doubts": ["NH3* had the program's warning on its electronic state: density in vacuum."]}, "run_times": ["a search for a fragment's poses with the learned potential PET-MAD (117 atoms): 892 s on 16 vCPUs (Intel Xeon).", "a search for a step's saddles with the learned potential PET-MAD (121 atoms): 1,649 s on 16 vCPUs (AMD EPYC).", "rev-vdW-DF2 search for a saddle and its ends in our DFT code, with the learned potential PET-MAD choosing the steps, 2 runs (121 atoms): 636 to 1,291 s each on 16 vCPUs (AMD EPYC).", "rev-vdW-DF2 relaxation of a slab in our DFT code (108 atoms): 56 s on 16 vCPUs (AMD EPYC).", "rev-vdW-DF2 single point on a slab in our DFT code, with a search for lower electronic states, 3 runs (108 to 121 atoms): 31 to 1,487 s each on 16 vCPUs (AMD EPYC, Intel Xeon).", "r²SCAN+rVV10 single point on a slab in our DFT code, with a search for lower electronic states, 2 runs (108 to 121 atoms): 227 to 373 s each on 16 vCPUs (AMD EPYC).", "optB88-vdW single point on a slab in our DFT code, with a search for lower electronic states, 2 runs (108 to 121 atoms): 95 to 318 s each on 16 vCPUs (Intel Xeon).", "RPBE single point on a slab in our DFT code, with a search for lower electronic states, 2 runs (108 to 121 atoms): 122 to 123 s each on 16 vCPUs (Intel Xeon).", "searches for saddles and their ends with a learned potential, and not DFT (121 atoms): 14 s on one shared H100.", "rev-vdW-DF2 force constants of an adsorbate by finite differences in our DFT code, 3 runs (121 atoms): 400 to 1,032 s each on 16 vCPUs (AMD EPYC, Intel Xeon)."]}